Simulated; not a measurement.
{"defect": "a vacancy of O", "passivant": "F", "place": "1.9 Å into the amorphous Al₂O₃ from interface 1, amorphous ZrO₂ under amorphous Al₂O₃", "stack": "amorphous ZrO₂ on amorphous Al₂O₃", "series": ["the passivants of one O vacancy (at O228, a vacancy of O) in a stack of amorphous ZrO₂ on amorphous Al₂O₃, by the passivant", "F at the O vacancy of amorphous Al₂O₃ in a stack of amorphous ZrO₂ on amorphous Al₂O₃, by its depth at interface 1, amorphous ZrO₂ under amorphous Al₂O₃", "F, at the vacancy that O228 leaves in a stack of amorphous HfO₂ on amorphous Al₂O₃, and in stacks made from the same glass, by the share of Zr among Hf and Zr"], "model": "The clean cell has 250 atoms and is 11.0 × 11.0 Å in the plane. It repeats 12 Å of amorphous ZrO₂ and 11 Å of amorphous Al₂O₃, with no vacuum. The periodic stack has 12 Å of amorphous ZrO₂ and 11 Å of amorphous Al₂O₃, with two abrupt interfaces and no hydrogen. Both glasses were melted and quenched together, with walls to keep their cations from mixing, on the learned potential NEP89, and then annealed on the learned potential PET-MAD, while a restraint kept the layers from polarising along the normal. This one was chosen from 8 that r²SCAN relaxed, by their energies, gaps, built-in fields and odd coordinations. It was made with Hf, of which Zr then replaced all. r²SCAN aged it by keeping whichever of 294 local disturbances lowered it, and relaxed its atoms and its period at a fixed area. The glass rearranged a little on that replacement, with atoms moving by up to 1.3 Å. It is one model of many possible local structures.", "method": "Plane-wave PAW DFT in our DFT code, with waves that fade out about a cutoff of 510 eV and end at 561, the one k-point (¼, ¼, ¼) and 0.01 eV of Gaussian smearing. The meta-GGA r²SCAN and the screened hybrid HSE06 each relaxed all the atoms, at a fixed lattice. The learned potential PET-MAD, which knows no charge, relaxed 42 starts of the bare defect and 94 with the passivant, and proposed their forms. Rough neutral single points, and then the relaxed states' orbitals, suggested which charges could be stable with the Fermi level between about -0.2 and 5.5 eV on HSE06's scale below. No charge past ±4 was tried, nor past ±2 in a cell that differs from the clean one only by an O atom or an added H. r²SCAN relaxed the likeliest forms, and any that were built by rule, with the charge +2, +1 or 0 when bare and +1 or 0 with the passivant. In each charge that the bare defect or the passivated one held, it also relaxed any new form among the lowest two that another learned potential found from those forms and 32 or more distortions. For the bare and the passivated defect that search had two rounds, whose starts and forms are counted together, repeats included. The second had more and other distortions, and handed up to twice as many forms to r²SCAN. HSE06 relaxed the lowest of them, and further starts. Each charge's lowest state was then solved again with a free spin and a search for lower electronic states. A charge counts only if it stays at the defect, and its periodic images are removed by this study's own solution of Komsa and Pasquarello's model for layered dielectrics. The single points are only of the charges that HSE06 holds. So small a cell can't show a shallow level. A layer's band edges are calculated apart, in the same functional on a k-mesh, and lined up by the potential at its inner atoms. They are the bulk material's, and lack a thin layer's confinement, though a monolayer's are those of the lone sheet. A crystal's have r²SCAN's shift from spin–orbit coupling, which nothing else has, and a glass's lie in the tails of its bands. No energy has vibrations or temperature.", "known_errors": "Against 10 measured activation energies of H₂'s reaction with dangling bonds and of the H's loss, with zero-point terms, HSE06 was 0.35 eV off on average (16% of their size). That missed our marks, but beat predicting no change between like cases. The others' mean misses were: HISS 0.36 eV (17%), r²SCAN 0.39 eV (18%). At the Si and Ge of a channel, its barriers counted from H₂ in the gas were on average 0.33 eV too low (21%), and its energies to free an H atom 0.48 eV too high (18%). Some of the measured barriers count from H₂ dissolved in the oxide, which could move that first error by 0.1 eV (6%) either way. Those are all in Si, SiGe, SiC or SiO₂, and no other material's, passivant's or step's energy was checked. r²SCAN's anharmonic X–H stretches were on average 2.6% from 12 measured ones, some of them on free surfaces. That failed our check, as it did no better between like cases than predicting no change. Against 10 measured levels of dangling bonds at Si and SiC under SiO₂, HSE06 was 0.58 eV off on average (28% of the gap). That failed our check, as it did no better between like cases than predicting no change. On Si its +1/0 levels were on average 0.31 eV too low (28%), and its 0/−1 levels 0.13 eV too high (12%). On SiC those of a C adatom over a second-layer C, which may not be the measured centre, were 2.01 eV too high (62%). Against 46 measured levels of main-group defects in bulk crystals, placed in the middle of such stacks' channels, HSE06 gave a value for 43, and was 0.13 eV off on average (7% of the gap). That missed our marks, but beat predicting no change between like cases. Against 24 measured levels of transition metals placed likewise, HSE06 was 0.18 eV off on average (13% of the gap). That passed our check. Against 9 measured levels in insulators, which are less surely assigned, HSE06 gave a value for 7, and was 0.54 eV off on average (8% of the insulator's calculated gap), mostly too low. That missed our marks, but beat predicting no change between like cases. Against 36 measured valence offsets at insulators, HSE06 was 0.73 eV off on average (36% of their size), mostly too low. That missed our marks, but beat predicting no change between like cases. HSE06's isotropic hyperfine couplings were a median of 22% from 9 measured ones. That missed our marks, but beat predicting no change between like cases. A 4×4 k-mesh moved r²SCAN's formation energies of seven defects by up to 0.03 eV (about 1%) in a stack on Si that is 12 Å wide, and a Si vacancy's by 0.18 eV (about 5%) in one of 11 Å. The search for forms had one round unless the method says two, and it can miss a lower one, above all in a glass. After one round, a harder search put some charge over 0.1 eV lower in r²SCAN in 18 of 70 random defects, by 0.55 eV on average (19% of those formation energies) and up to 1.3. After two, a third round did so in 8 of 50 others, by 0.47 eV on average (23% of those formation energies) and up to 1.0. A state with fewer than two unpaired electrons had our DFT code's light search for lower electronic states, and its standard one lowered none of 180 such states. In 139 defects, VASP's r²SCAN levels on the same structures differed by 0.02 eV on average (0.8% of the first layer's HSE06 gap). In 73 cases drawn at random, a wider search from another seed found a passivated form over 0.1 eV lower in r²SCAN for 21, by up to 3.44 eV (74% of its binding energy). In 69 cases, VASP's r²SCAN binding energy on the same structures differed by 0.03 eV on average (0.5%).", "notes": ["The lone interstitial: In HSE06's charge −1 it brings the new bonds O71–Al121, O113–Al122, O115–Al168, Al166–F251 and Al169–F251. Charge +1 is lower in part of the gap, with holes in a new bond between two of the stack's anions beside the F.", "Bare: In HSE06 these atoms have left their sites in the clean stack, by up to 1.6 Å: in charge +1 and 0, Al131. The energies and levels of such a charge include that rearrangement.", "Bare: In charge +2 and 0 the atoms ended in different forms in HSE06 and r²SCAN, so part of their difference is one of structure.", "Bare: No vacancy was annealed. An ionic glass can close up around an ionised one, so charge +2 may reach lower forms, which would raise its levels. In two bulk cells of amorphous IGZO, anneals gained 0.5 to 0.9 eV, though much of that may have been the glass's own ageing.", "Bare: A level within about 1 eV of an edge of amorphous Al₂O₃ may be that of a carrier which the glass traps by itself, beside the defect.", "Bare: At a level outside the gap of amorphous ZrO₂, one of the two charges would in time give its carrier to those bands. It stays at the defect here, since this thin cell's gap is wider or its own atoms hold it.", "With the passivant: Other charges were tried only in r²SCAN, which gave none that HSE06 took up. This cell can't show a shallow level.", "Bare: In HSE06's charge +2 and 0 the atoms that have moved or rebonded reach nearly or right across the cell, so that form may need its own periodic images. "], "conventions": "Edges, levels and orbitals count from each functional's own valence edge of amorphous ZrO₂, where that layer comes nearest to the bare defect, though a lone interstitial inside that layer counts from the edge at its own place. A built-in field makes that edge vary with depth, which moves any energy that changes the charge. A binding energy is what it takes to remove the passivant, and a reaction energy is negative where passivation gives energy off. An energy at an edge or at mid-gap has the Fermi level there in amorphous ZrO₂, and each defect in its lowest held charge. Atoms keep their numbers in the clean stack, added ones follow those, and z runs across the layers. Each near atom is at its periodic image nearest the defect, so a bond may cross the cell's edge. An IAO charge is an atom's charge in our DFT code's intrinsic atomic orbitals.", "band_edges_eV": {"HSE06": {"amorphous ZrO₂": {"valence": 0.0, "conduction": 5.06}, "amorphous Al₂O₃": {"valence": 0.02, "conduction": 5.45}}, "HISS": {"amorphous ZrO₂": {"valence": 0.0, "conduction": 5.85}, "amorphous Al₂O₃": {"valence": -0.06, "conduction": 6.45}}, "TASK": {"amorphous ZrO₂": {"valence": 0.0, "conduction": 4.67}, "amorphous Al₂O₃": {"valence": 0.09, "conduction": 6.21}}, "r²SCAN": {"amorphous ZrO₂": {"valence": 0.0, "conduction": 3.99}, "amorphous Al₂O₃": {"valence": 0.11, "conduction": 4.48}}}, "binding_energy_eV": {"against a free F atom": {"with both in charge +1": {"HSE06": 7.39, "HISS": 7.73, "r²SCAN": 7.71}, "at the valence edge": {"HSE06": 1.37, "HISS": 0.82, "r²SCAN": 2.69}, "at mid-gap": {"HSE06": 3.9, "HISS": 3.75, "r²SCAN": 4.69}, "at the conduction edge": {"HSE06": 5.3, "HISS": 5.47, "r²SCAN": 6.17}}, "against interstitial F, as found at one place 5.5 Å into the amorphous Al₂O₃": {"at the valence edge, with that as the fluoride ion": {"HSE06": 0.83, "r²SCAN": 1.12}, "at mid-gap, with that as the fluoride ion": {"HSE06": 0.83, "r²SCAN": 1.12}, "at the conduction edge, with that as the fluoride ion": {"HSE06": -0.3, "r²SCAN": 0.6}, "at the valence edge, with that in its lowest charge, which in HSE06 is +1": {"HSE06": -2.13, "r²SCAN": -0.22}}}, "reaction_energy_at_mid-gap_eV": {"exchanging atoms with F₂ molecules": {"HSE06": -3.13, "HISS": -3.1, "r²SCAN": -3.83}, "from HF, giving off 1/2 H₂": {"HSE06": -0.22, "HISS": -0.06, "r²SCAN": -1.02}}, "effect on the gap of amorphous ZrO₂": {"bare, it has a deep level in the gap; with the passivant, it has the charge +1 across the gap, as a fixed charge or an ionised donor": ["HSE06", "HISS", "r²SCAN"]}, "lowest_held_charges_as_the_Fermi_level_rises_through_that_gap": {"bare": {"HSE06": ["+2", "0"], "HISS": ["+2", "0"], "TASK": ["+2", "0"], "r²SCAN": ["+2", "0"]}, "passivated": {"HSE06": ["+1"], "HISS": ["+1"], "r²SCAN": ["+1"]}}, "charge_transition_levels_eV": {"bare": {"+2/+1, which are never the lowest together in HSE06": {"HSE06": 6.02, "HISS": 6.9, "TASK": 4.74, "r²SCAN": 5.01}, "+2/0": {"HSE06": 4.5, "HISS": 5.25, "TASK": 4.03, "r²SCAN": 3.73}, "+1/0, which are never the lowest together in HSE06": {"HSE06": 2.98, "HISS": 3.6, "TASK": 3.31, "r²SCAN": 2.46}}, "passivated": "No deep level was found."}, "agreement_of_the_functionals": {"spread_of_the_binding_energy_at_mid-gap": "0.94 eV, or 24% of HSE06's binding energy", "all_give_the_reaction_with_the_elements_one_sign": true, "all_give_one_effect_on_the_gap": true}, "bare_at_mid-gap_in_HSE06": [{"charge": "+2", "net_spin_moment_mu_B": 0, "atoms": [{"atom": "Al140", "bonds_angstrom": {"O63": 1.734, "O116": 1.774, "O223": 1.853, "O78": 1.965, "O119": 2.058}, "iao_charge": 1.33, "iao_charge_in_the_clean_stack": 1.38}, {"atom": "Al131", "bonds_angstrom": {"O88": 1.768, "O82": 1.772, "O116": 1.834, "O247": 1.971, "O244": 1.976}, "iao_charge": 1.3, "iao_charge_in_the_clean_stack": 1.28}, {"atom": "Al124", "bonds_angstrom": {"O220": 1.768, "O88": 1.776, "O176": 1.831, "O232": 1.888, "O95": 2.05}, "iao_charge": 1.32, "iao_charge_in_the_clean_stack": 1.31}, {"atom": "Zr13", "bonds_angstrom": {"O118": 2.018, "O216": 2.038, "O83": 2.048, "O44": 2.168, "O66": 2.172, "O74": 2.176}, "iao_charge": 1.63, "iao_charge_in_the_clean_stack": 1.67}, {"atom": "O88", "bonds_angstrom": {"Al131": 1.768, "Al124": 1.776, "Al134": 1.829}, "bond_angles_degrees": [99.7, 101.6, 135.0], "iao_charge": -0.93, "iao_charge_in_the_clean_stack": -0.86}, {"atom": "Zr15", "bonds_angstrom": {"O221": 2.06, "O179": 2.064, "O226": 2.066, "O50": 2.074, "O44": 2.109, "O103": 2.118}, "iao_charge": 1.61, "iao_charge_in_the_clean_stack": 1.63}, {"atom": "O66", "bonds_angstrom": {"Al158": 1.74, "Zr13": 2.172, "Zr29": 2.172}, "bond_angles_degrees": [105.4, 120.0, 121.3], "iao_charge": -0.88, "iao_charge_in_the_clean_stack": -0.89}, {"atom": "Zr27", "bonds_angstrom": {"O215": 2.032, "O53": 2.036, "O103": 2.049, "O117": 2.209, "O110": 2.246, "O93": 2.458, "O44": 2.587}, "iao_charge": 1.67, "iao_charge_in_the_clean_stack": 1.65}], "distances_across_the_defect_angstrom": {"Al131–Al124": 3.27, "Al140–Al131": 3.48, "Al140–Al124": 4.6}, "new_bonds_angstrom": {"Zr2–O100": 2.35, "Zr9–O237": 2.24, "Zr22–O94": 2.32, "Zr40–O111": 2.28, "O55–Al160": 1.87, "O88–Al134": 1.83, "O95–Al124": 2.05, "O115–Al126": 2.03, "O116–Al131": 1.83, "O119–Al140": 2.06, "Al123–O245": 2.23, "Al131–O244": 1.98, "Al140–O223": 1.85, "Al152–O247": 2.0}, "broken_bonds_angstrom": {"Zr13–O88": 3.58, "Zr15–O66": 3.15, "Zr27–O192": 2.9, "Zr28–O184": 3.08, "Zr36–O237": 3.18, "Zr40–O50": 3.46, "Zr40–O226": 3.1, "O45–Al129": 2.47, "O96–Al152": 2.98, "O100–Al172": 2.65, "O116–Al123": 3.15, "Al134–O242": 2.95, "Al138–O183": 2.72, "Al160–O223": 2.87}, "largest_move_of_a_host_atom_angstrom": {"within 5 Å": 1.2, "beyond": 0.9}, "included_correction_for_periodic_images_eV": 0.17}], "passivated_in_HSE06": [{"charge": "+1", "net_spin_moment_mu_B": 0, "atoms": [{"atom": "F251", "bonds_angstrom": {"Al140": 1.752, "Al124": 1.786}, "bond_angles_degrees": [142.1], "iao_charge": -0.48}, {"atom": "Zr7", "bonds_angstrom": {"O249": 2.034, "O102": 2.044, "O84": 2.073, "O207": 2.128, "O193": 2.203, "O109": 2.211, "O114": 2.784}, "iao_charge": 1.55, "iao_charge_in_the_clean_stack": 1.57}, {"atom": "O52", "bonds_angstrom": {"Zr9": 2.091, "Zr5": 2.099, "Zr36": 2.313, "Zr16": 2.462}, "bond_angles_degrees": [94.0, 101.1, 102.8, 104.1, 126.4, 131.8], "iao_charge": -0.81, "iao_charge_in_the_clean_stack": -0.8}, {"atom": "Zr16", "bonds_angstrom": {"O175": 1.975, "O70": 2.05, "O84": 2.077, "O72": 2.139, "O59": 2.178, "O52": 2.462}, "iao_charge": 1.62, "iao_charge_in_the_clean_stack": 1.61}, {"atom": "O99", "bonds_angstrom": {"Zr19": 2.039, "Zr21": 2.138, "Zr31": 2.518}, "bond_angles_degrees": [95.0, 112.7, 125.8], "iao_charge": -0.84, "iao_charge_in_the_clean_stack": -0.84}, {"atom": "Zr36", "bonds_angstrom": {"O51": 2.07, "O47": 2.081, "O237": 2.141, "O175": 2.21, "O89": 2.211, "O75": 2.231, "O52": 2.313}, "iao_charge": 1.63, "iao_charge_in_the_clean_stack": 1.62}, {"atom": "O184", "bonds_angstrom": {"Zr37": 1.983, "Zr3": 2.037, "Zr28": 2.327}, "bond_angles_degrees": [95.6, 110.7, 152.9], "iao_charge": -0.74, "iao_charge_in_the_clean_stack": -0.79}], "new_bonds_angstrom": {"Zr31–O99": 2.52, "Zr36–O52": 2.31, "O118–Al131": 1.83, "Al124–F251": 1.79, "Al140–F251": 1.75}, "broken_bonds_angstrom": {"Zr7–O52": 3.63, "Zr16–O99": 2.83, "Zr36–O184": 3.21}, "largest_move_of_a_host_atom_angstrom": {"within 5 Å": 1.17, "beyond": 0.87}, "included_correction_for_periodic_images_eV": 0.03, "near_atoms_angstrom": {"F251": [0.0, 0.0, 0.0], "Al140": [-1.31, -0.01, 1.17], "Al124": [1.78, -0.08, -0.12], "O176": [1.78, 0.56, 1.75], "O116": [-2.23, 1.23, 0.43], "O88": [1.64, -0.22, -1.99], "O78": [-1.42, -1.79, 1.33], "O220": [1.99, -1.8, 0.24], "O191": [0.14, 2.65, 0.68], "O244": [-0.18, -2.52, -1.26], "O247": [-0.38, 1.94, -2.14], "O63": [-0.79, 0.24, 2.87], "Al131": [0.4, 0.57, -2.93], "O232": [2.44, 1.68, -0.53], "Al134": [0.87, 2.74, -1.07], "Al168": [-1.03, -3.1, 0.2], "Al128": [1.01, -0.01, 3.3], "O237": [2.69, 2.43, -6.19], "Zr19": [2.96, -2.99, -5.98], "Zr9": [1.2, 5.1, -6.6], "O51": [3.35, 0.58, -7.83], "Zr31": [4.95, -0.5, -7.08], "O99": [3.44, -2.36, -7.85], "O72": [3.32, -5.08, -6.65], "Zr36": [3.89, 2.57, -7.96], "O47": [5.28, 3.49, -6.72], "O52": [2.3, 4.24, -8.16], "Zr21": [1.72, -2.14, -9.11], "O114": [-0.24, -3.06, -9.01], "O89": [-5.27, 1.36, -8.09], "Zr5": [0.85, 3.28, -9.33], "O59": [-5.31, -4.77, -7.41], "Zr28": [-4.03, 0.44, -9.59], "O75": [2.82, 2.21, -9.89], "O84": [2.31, -4.13, -9.61], "Zr16": [3.95, -5.01, -8.69], "O249": [-0.36, 5.04, -9.63], "O175": [4.49, 4.2, -9.33], "O70": [5.35, -3.92, -9.72], "O184": [-5.14, 2.28, -10.48], "Zr7": [0.82, -4.85, -10.86], "O102": [0.42, -2.97, -11.57], "O109": [1.97, -4.7, 10.82], "O207": [1.89, 4.32, -11.02], "Zr37": [-3.5, 3.25, -11.02], "O193": [-0.29, 5.12, 11.1], "Zr3": [4.19, 3.24, -11.15]}}], "higher_forms_with_the_passivant": {"charge +1": {"r²SCAN": [{"eV_higher": 0.58, "net_spin_moment_mu_B": 0, "new_bonds_angstrom": {"Zr19–O215": 2.36, "Zr31–O99": 2.37, "Zr36–O52": 2.29, "O118–Al131": 1.82, "Al124–F251": 1.77, "Al140–O205": 1.98, "Al140–F251": 2.01}, "broken_bonds_angstrom": {"Zr7–O52": 3.61, "Zr16–O99": 2.98, "Zr20–O194": 2.85, "Zr36–O184": 3.28, "Al128–O241": 2.34, "Al169–O205": 3.49}}, {"eV_higher": 0.7, "net_spin_moment_mu_B": 0, "new_bonds_angstrom": {"Al124–F251": 1.83, "Al131–F251": 1.8, "Al140–O205": 1.83}, "broken_bonds_angstrom": {"Al169–O205": 3.35}}, {"eV_higher": 0.84, "net_spin_moment_mu_B": 0, "new_bonds_angstrom": {"Zr22–O53": 2.62, "O74–Al124": 1.89, "Al131–F251": 1.79, "Al140–F251": 1.79}, "broken_bonds_angstrom": {"Al124–O176": 2.88}}]}}, "charges_tried_and_not_held_with_the_passivant": {"r²SCAN": {"0": "an electron lay in the stack's own empty states, wholly or in part"}}, "run_times": ["r²SCAN relaxation in our DFT code, 42 runs (249 to 251 atoms): 46 to 1,497 s each on 16 vCPUs (AMD EPYC, Intel Xeon, Intel Xeon 6975P-C).", "search of the defect's forms with the learned potential PET-MAD, 6 runs (249 to 251 atoms): 243 to 415 s each on 16 vCPUs (AMD EPYC, Intel Xeon).", "r²SCAN single point with a search for lower states in our DFT code, 9 runs (249 to 251 atoms): 138 to 535 s each on 16 vCPUs (AMD EPYC, Intel Xeon).", "r²SCAN rough single points on the proposed forms in our DFT code, 17 runs (249 to 251 atoms): 58 to 445 s each on 16 vCPUs (AMD EPYC, AMD EPYC 9755, Intel Xeon, Intel Xeon 6975P-C).", "relaxations with a learned potential, and not DFT, 14 runs (249 to 251 atoms): 6 to 23 s each on one shared H100.", "HSE06 relaxation in our DFT code, 4 runs (249 to 250 atoms): 357 to 856 s each on 16 vCPUs (AMD EPYC).", "HSE06 single point with a search for lower states in our DFT code, 4 runs (249 to 250 atoms): 613 to 1,236 s each on 32 vCPUs (AMD EPYC).", "HSE06 relaxation in our DFT code, 8 runs (249 to 251 atoms): 18 to 39 s each on one H100.", "HISS single point with a search for lower states in our DFT code, 4 runs (249 to 250 atoms): 54 to 101 s each on one H100.", "HISS single point with a search for lower states in our DFT code (250 atoms): 638 s on 32 vCPUs (AMD EPYC).", "TASK single point with a search for lower states in our DFT code, 4 runs (249 to 250 atoms): 159 to 447 s each on 16 vCPUs (AMD EPYC, AMD EPYC 9755).", "r²SCAN relaxation in our DFT code, 17 runs (250 to 251 atoms): 11 to 23 s each on one H100.", "r²SCAN single point with a search for lower states in our DFT code, 3 runs (250 to 251 atoms): 13 to 19 s each on one H100.", "HSE06 single point with a search for lower states in our DFT code, 4 runs (250 to 251 atoms): 38 to 62 s each on one H100."]}